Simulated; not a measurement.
{"formula": "RbMnCl3·2H2O", "space_group": "P-1", "property": "refractive index and optical absorption", "method": {"name": "r²SCAN+U by independent particles, moved to HSE06's gap, without excitons, local fields, phonons or spin–orbit coupling", "program": "dft", "known_error": "We have no test on magnets, and in our tests on 54 other crystals with direct gaps over 1.2 eV, it missed the refractive index measured below the gap by 3% on average."}, "notes": ["In a magnet one shift for all transitions is crude, and those within an ion's own shell, which colour many such crystals, are missing.", "The onsets share the error of HSE06's gap. We have no test on such salts of divalent manganese, and in our tests on ten ionic halides without moments, to which it gave 4 to 6 eV, HSE06 was 1.1 to 2.6 eV narrower than the measured band gap.", "The remaining notes are on the crystal's structure and ground state.", "In our tests on five chlorides and bromides, the gap in r²SCAN with a U was up to 1.5 eV too narrow.", "r²SCAN+U can choose the wrong magnetic order, or give one to a crystal that really has none."], "caution": "The crystal's structure or ground state is in some doubt; see the notes after the results.", "structure": {"cell": {"a": 6.57, "b": 7.039, "c": 8.996, "alpha": 91.42, "beta": 108.14, "gamma": 113.24}, "sites": [["Rb", "2i", 0.235, 0.4219, 0.1791], ["Mn", "2i", 0.0054, 0.1689, 0.6707], ["O", "2i", 0.2232, 0.032, 0.8222], ["O", "2i", 0.2274, 0.7194, 0.4944], ["H", "2i", 0.2438, 0.0172, 0.9328], ["H", "2i", 0.2141, 0.6686, 0.5926], ["H", "2i", 0.3632, 0.0333, 0.8059], ["H", "2i", 0.3941, 0.7727, 0.5078], ["Cl", "2i", 0.2614, 0.2075, 0.5022], ["Cl", "2i", 0.2481, 0.5354, 0.818], ["Cl", "2i", 0.2533, 0.9204, 0.1616]], "relaxed_in": "r²SCAN+U (U = 1.7 eV on Mn)", "starting_structure": "a calculated one from the Alexandria database"}, "values": {"refractive_index_at_long_wavelengths": 1.63, "electronic_permittivity": 2.67, "refractive_index_at_589_nm": 1.65, "refractive_index_at_589_nm_by_polarisation": {"at 34° from b": 1.62, "at 56° from b": 1.64, "at 35° from c": 1.69}, "birefringence_at_long_wavelengths": 0.067, "birefringence_at_589_nm": 0.071, "abbe_number": 48, "onset_of_direct_absorption_at_1_per_μm_eV": 5.81, "onset_above_band_gap_eV": 0.53, "onset_of_direct_absorption_at_10_per_μm_eV": 6.71, "direct_absorption_at_589_nm_per_μm": 0, "efficiency_of_an_ideal_solar_cell_0.5_μm_thick_by_direct_absorption_percent": 0.0}, "ground_state": {"method": "r²SCAN+U", "program": "dft", "energy_above_hull_meV_per_atom": 0, "magnetic_order": "antiferromagnetic"}, "notes_on_the_results": {"notes": ["Every transition is moved up by 0.72 eV, which makes the least direct gap 5.29 eV, as in HSE06. That is also its band gap, to within 0.02 eV.", "The transition across r²SCAN+U's least direct gap is forbidden or nearly so: its Kane energy 2|p|²/m is under 0.01 eV. The first transition at that point whose mean Kane energy is 1 eV or more lies 1.24 eV higher.", "Direct absorption that is under 1 per μm, but can still matter in a thick piece, begins at the least direct gap of 5.29 eV.", "The polarisations' onsets lie close together: their spread, from where one reaches 1 per μm to where all do, is 0.04 eV.", "The remaining notes are on the crystal's structure and ground state.", "The crystal's relaxation moved far from the starting structure."]}, "run_times": {"this_property": ["HSE06 single point with band energies (44 atoms, 12 k-points, bands at 6 k-points, spin-polarised): 1.7 min on 32 vCPUs (Intel Xeon).", "r²SCAN+U single point with independent-particle optics (44 atoms, 72 k-points, 287 bands, k·p interpolation between the k-points, spin-polarised): 5.6 min on 16 vCPUs (Intel Xeon).", "r²SCAN+U single point with independent-particle optics (44 atoms, 72 k-points, 1 k-point for the optics, 109 empty bands, spin-polarised): 2.5 min on 16 vCPUs (Intel Xeon).", "Together these used 3.1 vCPU-hours."]}}